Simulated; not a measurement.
{"formula": "HfIrPtCu", "space_group": "Pmmm", "property": "Bader charges", "method": {"name": "r²SCAN, with Bader's analysis of the density", "program": "our DFT code", "known_error": "In our tests on over 100 crystals, our DFT code's and VASP's mean charges of an element differed by 0.01 e in the median, and by about 0.3 e at most, in perchlorates, where our DFT code's match a calculation with all the electrons."}, "notes": ["A Bader charge is not an oxidation state: in a salt it's usually smaller, and in an alloy it also counts how the atoms share the space.", "Our own script averages the atoms' charges, and gives any maximum of the density on a bond between two like atoms of a non-metal or metalloid to those atoms.", "Electrons between the atoms, as in an electride, count as an atom's unless the density has a maximum there.", "The values leave out spin–orbit coupling."], "values": {"mean_charges_e": {"Hf": 1.88, "Ir": -0.97, "Pt": -1.01, "Cu": 0.1}, "mean_basin_volumes_Å3": {"Hf": 11.4, "Ir": 18.8, "Pt": 18.8, "Cu": 11.3}}, "structure": {"cell": {"a": 3.709, "b": 3.972, "c": 4.103}, "sites": [["Hf", "1a", 0, 0, 0], ["Ir", "1f", 0.5, 0.5, 0], ["Pt", "1d", 0.5, 0, 0.5], ["Cu", "1g", 0, 0.5, 0.5]], "relaxed_in": "r²SCAN", "starting_structure": "a calculated one from the Alexandria database"}, "ground_state": {"method": "r²SCAN", "program": "our DFT code", "energy_above_hull_meV_per_atom": 9, "magnetic_order": "none"}, "run_times": {"this_property": ["Our DFT code, r²SCAN single point with Bader charges (4 atoms, 3,432 k-points): 43 s on 4 vCPUs (AMD EPYC)."]}}